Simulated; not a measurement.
{"formula": "AgCd", "space_group": "Pm-3m", "property": "vacancy", "of": {"defect": "Ag vacancy", "charge": 0}, "method": {"name": "r²SCAN supercell, relaxed in a fixed cell", "program": "dft", "known_error": "In 25 pure metals the vacancy's energy was 0.3 eV from the measured one on average and up to 1.1 eV off; no alloy or metallic compound was checked, and of magnetic compounds only two oxides, whose O vacancies were 0.3 and 0.9 eV too high."}, "notes": ["It is in a supercell of 54 atoms that repeats every 10.0 Å.", "In the compound the chemical potential of Ag is at most its element's, and wherever it is lower, the vacancy costs less by as much."], "caution": "Some of these results are doubtful; see the notes after them.", "values": {"formation_energy_with_its_atom_put_in_its_element_eV": 0.28, "the_same_with_no_atom_moved_eV": 0.54, "element_as": "fcc Ag (space group Fm-3m)", "change_of_net_moment_muB": 0.0}, "structure": {"cell": {"a": 3.345}, "sites": [["Ag", "1a", 0, 0, 0], ["Cd", "1b", 0.5, 0.5, 0.5]], "relaxed_in": "r²SCAN", "starting_structure": "a measured one from the Crystallography Open Database"}, "ground_state": {"method": "r²SCAN", "program": "dft", "energy_above_hull_meV_per_atom": 0, "magnetic_order": "none"}, "notes_on_the_results": {"notes": ["The energy with no atom moved is rough, since it adds the gain by relaxing as found on the relaxation's coarser k-points.", "Relaxing moves the nearest atoms: 8 Cd by 0.17 Å inwards; 6 Ag by 0.09 Å outwards.", "The final run's finer k-points raised the vacancy's energy by 0.17 eV, which is included. A learned potential (PET-OMat) gave DFT its first guess, and found no other low minimum by pushing the atoms around this vacancy."]}, "run_times": {"this_property": ["The learned potential PET-OMat, relaxations of a supercell with a vacancy (53 atoms, 1 defect position): 33 s on 16 vCPUs (AMD EPYC).", "r²SCAN relaxation in a fixed cell, 2 runs (3×3×3 k-mesh, 4 steps): 3 s (54 atoms) and 3 s (53 atoms) on one H100 GPU.", "r²SCAN single point, 6 runs: from 3 s (2 atoms, 3,456 k-points) to 4.8 min (53 atoms, 3×3×3 k-mesh, spin-polarised) on 4 vCPUs, summing to 9.5 min.", "Together these used 47 vCPU-minutes and 7 s of an H100.", "Its runs, timed or not, include those on the perfect crystal, but not any shared ones behind its element's energy."]}}